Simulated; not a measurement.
{"formula": "Bi6MnSe10", "space_group": "R-3m", "property": "a calculation that gave no result", "of": {"calculation": "the electrons' response", "settings": {"functional": "hse06"}}, "method": {"name": "the electrons' response in HSE06, for the crystal as relaxed in r²SCAN+rVV10", "program": "dft"}, "notes": ["The remaining notes are on the crystal's structure and ground state.", "The ground state leaves out spin–orbit coupling, which may narrow or close its gap.", "Without spin–orbit coupling, the gap in r²SCAN+rVV10 of a compound of Pb, Bi or Po can be far wider than the real one, as it is in PbTe and Bi₂Te₃.", "r²SCAN+rVV10 can choose the wrong magnetic order, or give one to a crystal that really has none."], "caution": "The crystal's structure or ground state is in some doubt; see the notes after the results.", "structure": {"cell": {"a": 4.109, "c": 97.428}, "sites": [["Bi", "6c", 0, 0, 0.2372], ["Bi", "6c", 0, 0, 0.2983], ["Bi", "6c", 0, 0, 0.4694], ["Mn", "3a", 0, 0, 0], ["Se", "6c", 0, 0, 0.051], ["Se", "6c", 0, 0, 0.1161], ["Se", "6c", 0, 0, 0.1811], ["Se", "6c", 0, 0, 0.3478], ["Se", "6c", 0, 0, 0.4133]], "relaxed_in": "r²SCAN+rVV10", "starting_structure": "a guess, made by putting other elements into another crystal's structure, and relaxing or resizing it with learned potentials"}, "ground_state": {"method": "r²SCAN+rVV10", "program": "dft", "energy_above_hull_meV_per_atom": 8, "magnetic_order": "ferromagnetic", "kind_of_order_is_decided_in_this_method": false}, "notes_on_the_results": {"notes": ["It was stopped before it finished.", "The remaining notes are on the crystal's structure and ground state.", "The magnetic order is undecided, since the lowest states are too close to rank with confidence.", "A further run with spin–orbit coupling ended with markedly other moments than the ground state's, which may or may not be the coupling's doing."]}, "run_times": {"this_calculation": ["HSE06 single point (17 atoms, 49 k-points, spin-polarised): 1.8 min on 16 vCPUs (Intel Xeon).", "HSE06 DFPT permittivity and Born charges with their ground state, unfinished (17 atoms, 49 k-points, spin-polarised): 10 h on 32 vCPUs (Intel Xeon).", "Together these used 321 vCPU-hours."]}}